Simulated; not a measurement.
{"formula": "LiZnP", "space_group": "F-43m", "property": "spin–orbit splittings at the band edges", "method": {"name": "r²SCAN with spin–orbit coupling", "program": "dft", "known_error": "In our tests on 11 semiconductors with no atom heavier than tellurium, r²SCAN's split-off energies were typically 5% under the measured ones (in Carrier and Wei, arXiv:cond-mat/0403409), while its gaps are usually too narrow, and its spin splittings have had only one test against measurement (Sakano et al., arXiv:1205.3005)."}, "notes": ["The bands, and so the gap, were made self-consistent with spin–orbit coupling, with no atom moved.", "The remaining notes are on the crystal's structure and ground state.", "The gap in r²SCAN is typically 20 to 30% too narrow, by our tests."], "caution": "The crystal's structure or ground state is in some doubt; see the notes after the results.", "values": {"r²SCAN_gap_without_the_coupling_eV": 1.58, "r²SCAN_gap_with_the_coupling_eV": 1.57, "valence_top_at": "Γ", "conduction_bottom_at": "X", "valence_split_off_energy_eV": 0.04, "valence_spin_splitting_meV": 0, "conduction_spin_splitting_meV": 0, "conduction_spin_splitting_coefficient_α_eV_Å": "under 0.05"}, "measured": ["The measured band gap is 2.12 eV, a direct gap, at 95 K, on a crystal, taken here to be of the form with space group F-43m (Kuriyama, Final Research Report Summary, 1990).", "A measured gap includes the effects of vibrations and of spin–orbit coupling, which usually narrow it, and an optical one is lower again by the exciton's binding. Where the gap is indirect, a value that isn't said to be direct or indirect may be the lowest direct gap.", "Measured: band gap 2.04 eV (optical measurement at room temperature).", "Measured: band gap 2.04 eV (direct)."], "structure": {"cell": {"a": 5.705}, "sites": [["Li", "4a", 0, 0, 0], ["Zn", "4b", 0.5, 0.5, 0.5], ["P", "4c", 0.25, 0.25, 0.25]], "relaxed_in": "r²SCAN", "starting_structure": "a measured one from the Crystallography Open Database"}, "ground_state": {"method": "r²SCAN", "program": "dft", "energy_above_hull_meV_per_atom": 0, "magnetic_order": "none"}, "notes_on_the_results": {"notes": ["Without the coupling, the valence edge at Γ is a threefold level. With it, the edge there is fourfold, counting spins, and a twofold level lies 40 meV lower, which is the split-off energy.", "Without the coupling, the conduction edge isn't a threefold level that lies clear of the other bands, so it gets no split-off energy.", "Spins at the valence edge: the band's two branches lie within 1 meV of each other. At Γ the level is fourfold, or nearly, so no one linear coefficient describes it.", "Spins at the conduction edge: the band's two branches lie within 1 meV of each other. Near X they have no splitting that is linear in k, or one with a coefficient under 0.05 eV Å.", "The remaining notes are on the crystal's structure and ground state.", "Learned potentials relaxed some other structures of this formula and put them higher, and DFT didn't calculate them, so one may still be lower.", "Its source takes the crystal's least gap to be direct, but published calculations with a GGA and with the modified Becke–Johnson potential find it indirect (Dey et al., arXiv:2302.04861, 2023)."]}, "run_times": {"this_property": ["r²SCAN+SOC single point with band energies (3 atoms, 6×6×6 k-mesh, with a search for the band edges over many further k-points): 4 s on 4 vCPUs (AMD EPYC)."]}}